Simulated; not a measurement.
{"formula": "BaGdCuTeSe2", "space_group": "Cmcm", "property": "magnetic ground state among collinear orders", "method": {"name": "r²SCAN+rVV10", "program": "dft", "known_error": "On compounds whose moments are Gd's in our tests, it told rightly whether a magnet has a net moment or is an antiferromagnet in 74 of 88, and gave a net moment to 14 of the 68 antiferromagnets. Its competing phases and elements may have used any of our builds. Put on one zero, their energies agreed within 0.13 meV per atom in nine of ten, but about one magnetic run in fifty ended in another state."}, "notes": ["The moments are spins alone, and a site's is that within a sphere whose radius is about 0.4 of its atom's shortest bond.", "The values with spin–orbit coupling rest on a further run, with no atom moved and the spins started along c. All the others leave it out.", "Without spin–orbit coupling, a narrow gap in r²SCAN+rVV10 of a compound of Sb, Te, Hg or Tl can be too wide as well as too narrow."], "caution": "Some of these results are doubtful; see the notes after them.", "values": {"magnetic_order": "antiferromagnetic", "kind_of_order_is_decided_in_this_method": true, "net_moment_μB_per_formula_unit": 0.0, "site_moments_μB": {"Gd": [6.99, -6.99]}, "with_spin_orbit": {"sizes_of_spin_moments_μB": {"Gd": 6.96}}, "without_it_on_the_same_k_points": {"sizes_of_spin_moments_μB": {"Gd": 6.99}}, "list_of_orders": [{"order": "the ground state's order (spins opposed in all of the Gd–Gd pairs at 4.23 Å, all at 5.61 Å and half at 7.49 Å)", "energy_meV_per_magnetic_atom": -0.9}, {"order": "spins opposed in all of the Gd–Gd pairs at 4.23 Å, half at 5.61 Å and half at 7.49 Å", "energy_meV_per_magnetic_atom": -0.8}, {"order": "spins opposed in all of the Gd–Gd pairs at 4.23 Å, none at 5.61 Å and half at 7.49 Å", "energy_meV_per_magnetic_atom": -0.6}, {"order": "spins opposed in none of the Gd–Gd pairs at 4.23 Å, all at 5.61 Å and none at 7.49 Å", "energy_meV_per_magnetic_atom": -0.6}, {"order": "parallel spins", "energy_meV_per_magnetic_atom": 0}]}, "structure": {"cell": {"a": 4.234, "b": 14.369, "c": 11.212}, "sites": [["Ba", "4c", 0, 0.2319, 0.25], ["Gd", "4a", 0, 0, 0], ["Cu", "4c", 0, 0.5288, 0.25], ["Te", "4c", 0, 0.9192, 0.25], ["Se", "8f", 0, 0.3725, 0.5701]], "relaxed_in": "r²SCAN+rVV10", "starting_structure": "a calculated one from the Open Quantum Materials Database"}, "ground_state": {"method": "r²SCAN+rVV10", "program": "dft", "energy_above_hull_meV_per_atom": 31}, "notes_on_the_results": {"notes": ["By their coarse meshes of k-points, the list's energies can be several meV off.", "The lowest orders that were compared lie within 1 meV per magnetic atom of each other, so in this method the crystal would order only below about 10 K, if at all, unless other pairs of spins couple more strongly.", "Spins are opposed in all of the Gd–Gd pairs at 4.23 Å and in all at 5.61 Å. The spins form alternating (112) layers, 3.3 Å apart.", "This is the lowest state found from nine collinear starts. The list's distances and energies, per Gd, are from rougher runs with fewer k-points, on the structure relaxed from parallel spins. With the full k-points, and relaxed only where that promised a gain, this state lies 0.9 meV per Gd below parallel spins. Relaxing this order promised next to no gain, so its structure is the one to which the parallel start relaxed. The list leaves out further states, from −0.5 up."]}}